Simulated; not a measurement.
{"formula": "TiMoZn4", "space_group": "F-43m", "property": "plasma frequency and Fermi velocity", "method": {"name": "r²SCAN", "program": "The DFT code and BoltzTraP2 26.3.1", "known_error": "In our tests on 28 metals, its plasma frequencies missed the measured ones by 13% in the median and were mostly too high, most of all in the magnets Fe and FeSn, at 1.7 and 2.6 times the measured."}, "notes": ["BoltzTraP2 interpolated the bands from 104 irreducible k-points. The sums over the Fermi surface are at 300 K, without spin–orbit coupling. The plasma frequency is Drude's, unscreened. All electrons are taken to have one mean free path λ, which isn't calculated. Correlations that make electrons heavier are left out."], "values": {"plasma_frequency_eV": 2.61, "rms_fermi_velocity_1e5_m_per_s": 2.97, "resistivity_times_mean_free_path_1e-16_ohm_m2": 22.2}, "structure": {"cell": {"a": 6.958}, "sites": [["Ti", "4a", 0, 0, 0], ["Mo", "4c", 0.25, 0.25, 0.25], ["Zn", "16e", 0.6247, 0.6247, 0.6247]], "relaxed_in": "r²SCAN", "starting_structure": "a calculated one from the Alexandria database"}, "ground_state": {"method": "r²SCAN", "program": "dft", "energy_above_hull_meV_per_atom": 30, "magnetic_order": "none"}, "notes_on_the_results": {"notes": ["On their own k-mesh, these sums have 0.42 states per eV and atom at the Fermi level."]}, "run_times": {"this_property": ["r²SCAN single point with band energies, 3 runs (6 atoms, 8×8×8 k-mesh): from 8 s (bands at 45 k-points) to 22 s (bands at 320 k-points) on 4 vCPUs (AMD EPYC), summing to 40 s.", "BoltzTraP2, band interpolation and Boltzmann transport, 2 runs (6 atoms, 4 bands): 4 s (45 irreducible k-points) and 4 s (104 irreducible k-points) on 4 vCPUs (AMD EPYC).", "Together these used 3.2 vCPU-minutes."]}}